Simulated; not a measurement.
{"step": "Ta(CH3CH(CH2)CH3)Cl4* → Ta(CH3C(CH2)CH3)Cl4* + H*", "abbreviations": {"CH3CH(CH2)CH3": "isobutyl, C4H9"}, "face": "Al₃Ta(110)", "about": "Part of a network of reactions for the thermal atomic layer deposition of Al3Ta on itself. The slab was cut from the crystal at rev-vdW-DF2's lattice (a = 3.846, c = 8.550 Å), and is 8.1 Å thick, with its lowest 57% of atoms held and Al outermost. In rev-vdW-DF2 it had the lowest surface energy of 23 endings of 9 low-index faces that aren't polar, each in its smallest cell, at chemical potentials midway between those of the film's equilibria with its two neighbouring solids. In rev-vdW-DF2's tests of this slab with Cl, CO and an adatom, a finer k-mesh than the energies' moved an energy of adsorption by up to 0.01 eV (0.7%), a wider cell (where the site was the same) by 0.01 eV (0.6%), and more held layers by 0.04 eV (2.3%), where the percentages are of those energies' mean size.", "method": "Plane-wave PAW DFT in our DFT code. rev-vdW-DF2 made the structures and vibrations, from starts that learned potentials proposed, and r²SCAN+rVV10, optB88-vdW and RPBE are single points on those structures. optB88-vdW is close kin to rev-vdW-DF2, so their agreement shows little, and RPBE has no dispersion, so it binds large fragments too weakly. A star marks what is adsorbed. Each fragment is alone in its cell on a clean face, where a film that grows is crowded and rough. Energies are electronic, with no zero-point energy unless they say so. The slab is Al66Ta18, with its lowest 48 atoms held, in a cell of 1.40 nm² by 27.5 Å, with a dipole correction. Its k-mesh is 2×2 shifted for structures and 3×3 for energies, which are extrapolated from a Gaussian smearing of 0.2 eV. Each energy had a search for lower electronic states. rev-vdW-DF2's also tested for a magnet, and the other methods have spin only where it found one. Wavenumbers are with the slab held still, so by the reduced mass the stretch of a bond to one of its atoms is too low, by up to about half where that atom is much the lighter. Reactants and products are each at their lowest found, and apart, from runs that aren't among those timed here. Atoms count as bonded within 1.22 times the sum of their covalent radii plus 0.1 Å, and hollows of different stacking aren't told apart.", "search": "The learned potential PET-MAD began 18 scans and 40 guesses with the bonds half made, and refined the lowest, which it also tried at 24 other places. Another learned potential climbed from 32 copies of the lowest tops. DFT tried 3 of the lowest paths, and a lower one may exist. Moves between sites and conformers are taken to be faster than the step. One calculator jumped between all these structures, which is the likely cause of any warning on its trajectory's energy.", "known_errors": ["Against 15 barriers of small molecules on Ru, Rh, Ir and NiAl, derived from measurements (three are those of functionals that match molecular beams, one of them RPBE), the mean absolute error was 0.41 eV (46% of the mean size) in rev-vdW-DF2, 0.50 (55%) in r²SCAN+rVV10, 0.35 (39%) in optB88-vdW and 0.16 (18%) in RPBE. On average rev-vdW-DF2 put the 7 from the gas 0.56 eV (77%) too low, the 5 splittings on the surface 0.29 eV (31%) too low and the 3 recombinations 0.28 eV (22%) too high. In rev-vdW-DF2, 29 differences between them of over 0.2 eV (0.87 on average) were 58% off, and 86% had the right sign. So rev-vdW-DF2 missed our pass mark (0.2 eV and 25%, with differences under 50% off and 85% right in sign). RPBE met it. Trends between faces are barely tested. No measured case had a halogen, a precursor or a large ligand, or was on Mo or a silicide.", "In all 26 whole reactions that were checked against tabulated enthalpies (of metal halides, carbonyls and RuO₄), all four methods put the way from the gaseous precursor to the film too far uphill, by a mean 1.6 to 1.9 eV a molecule (47% to 57% of the mean size). Their spread doesn't show this error, and how it's shared among the steps is unknown.", "A random 162 steps were searched again on PET-MAD alone, about three times as hard and from another seed. In rev-vdW-DF2 its top was over 0.1 eV lower (about 14% of a typical barrier) in 24, and that much higher in 11. Only 10 of the lower ones were converged saddles that lead to the products, and those were at most 0.5 eV lower.", "As a test of the program alone, VASP made r²SCAN+rVV10 single points on the same structures for 1099 steps of smaller fragments without spin. Its barriers differed from our DFT code's by a mean 0.004 eV (0.6% of their mean size), and by at most 0.03."], "outcome": "The top is a saddle that was converged on DFT's forces, with a negative curvature along its mode. DFT relaxations from its two sides gave the structures before and after it. Those could stop at 0.05 eV/Å, so either may be a shelf and no true minimum.", "top_above_the_reactants_eV": {"rev-vdW-DF2": 0.75, "r²SCAN+rVV10": 0.99, "optB88-vdW": 0.76, "RPBE": 1.05, "range": "0.30 eV, 34% of their mean size (0.24 eV without RPBE)"}, "reaction_energy_eV": {"rev-vdW-DF2": 0.61, "r²SCAN+rVV10": 0.78, "optB88-vdW": 0.53, "RPBE": 0.61, "range": "0.25 eV, 40% of their mean size (0.25 eV without RPBE)", "signs": "agree"}, "rates": {"about": "By transition-state theory, at kT/h over the highest in free energy of the top and the two sides, with no tunnelling, diffusion or count of equivalent paths. Where two fragments meet, a constant is per site, and is to be multiplied by both coverages. The adsorbate's atoms vibrate harmonically on a rigid slab, with imaginary modes and those under 50 cm⁻¹ raised to that, which understates the entropy of what is loosely bound.", "°C": [200, 300, 400], "forward": {"rev-vdW-DF2_zero_point_change_to_the_top_eV": -0.13, "rev-vdW-DF2_prefactor_over_the_top_at_300_°C_per_s": "4.4e+12", "log10_rate_constant_per_s": {"rev-vdW-DF2": [5.9, 7.1, 8.0], "r²SCAN+rVV10": [3.3, 5.0, 6.2], "optB88-vdW": [5.8, 7.1, 7.9], "RPBE": [2.7, 4.5, 5.7], "range": [3.2, 2.6, 2.3], "range_without_RPBE": [2.6, 2.1, 1.8]}}, "backward": {"rev-vdW-DF2_zero_point_change_to_the_top_eV": 0.06, "rev-vdW-DF2_prefactor_over_the_top_at_300_°C_per_s": "1.8e+12", "log10_rate_constant_per_s": {"rev-vdW-DF2": [10.1, 10.5, 10.8], "r²SCAN+rVV10": [9.4, 9.9, 10.2], "optB88-vdW": [9.2, 9.7, 10.1], "RPBE": [6.9, 7.8, 8.5], "range": [3.2, 2.7, 2.3], "range_without_RPBE": [0.9, 0.8, 0.7]}}}, "in_rev-vdW-DF2": {"apart": {"Ta(CH3CH(CH2)CH3)Cl4*": "Ta to 4 Al and 1 Ta; Cl to 1 Al (×4)", "Ta(CH3C(CH2)CH3)Cl4*": "Cl to 1 Al (×4)", "H*": "H to 2 Al"}, "along_the_path": {"before": {"eV_against_the_top_on_the_structures_mesh": -0.74, "parting_C5–H6_Å": 1.11, "bonded": "Ta to 4 Al and 1 Ta; Cl to 1 Al (×4)"}, "top": {"eV_against_the_top_on_the_structures_mesh": 0.0, "parting_C5–H6_Å": 1.63, "bonded": "Ta to 3 Al and 1 Ta; Cl to 1 Al (×4)"}, "after": {"eV_against_the_top_on_the_structures_mesh": -0.42, "parting_C5–H6_Å": 2.63, "bonded": "Ta to 2 Al and 1 Ta; H to 1 Al; Cl to 1 Al (×4)"}}, "at_the_top": {"bonds_to_the_slab_Å": {"Ta1–Al(s)": [2.72, 3.29, 3.29], "Ta1–Ta(s)": [3.37], "Cl15–Al(s)": [2.27], "Cl16–Al(s)": [2.46], "Cl17–Al(s)": [2.28], "Cl18–Al(s)": [2.38]}, "own_bonds_Å": {"Ta1–C2": 2.27, "Ta1–C5": 2.54, "C2–C5": 1.44, "Ta1–H6": 1.82, "C5–C7": 1.52, "C5–C11": 1.52, "Ta1–Cl15": 2.58, "Ta1–Cl16": 2.63, "Ta1–Cl17": 2.75, "Ta1–Cl18": 2.54}, "bader_charge_e": -2.07, "bader_charges_e": {"Ta1": 1.33, "C2": -0.27, "C5": -0.05, "C7": 0.04, "C11": 0.04, "Cl15": -0.76, "Cl16": -0.75, "Cl17": -0.77, "Cl18": -0.74}, "work_function_eV": {"clean": 4.01, "with_it": 4.1}, "d_band_centre_of_the_bonded_atoms_when_clean_eV": 0.47, "largest_move_of_a_slab_atom_Å": 0.18, "wavenumbers_cm-1": "729i 42 45 51 53 76 93 110 120 139 150 168 174 185 191 205 213 239 243 253 272 281 319 383 414 424 517 709 798 898 908 949 979 1014 1046 1065 1232 1300 1355 1370 1424 1425 1429 1451 1454 1766 2931 2939 2988 2997 3004 3044 3073 3084", "structure_Å": "Ta1 0.00 0.00 2.05; C2 -0.42 0.03 4.29; H3 -1.48 0.00 4.53; H4 0.10 0.91 4.69; C5 0.32 -1.20 4.27; H6 0.46 -1.63 2.70; C7 1.74 -1.16 4.81; H8 2.37 -1.97 4.41; H9 2.24 -0.21 4.64; H10 1.67 -1.31 5.90; C11 -0.35 -2.52 4.64; H12 0.18 -3.38 4.20; H13 -0.30 -2.62 5.74; H14 -1.40 -2.57 4.35; Cl15 -2.16 -1.39 2.31; Cl16 2.59 -0.44 2.02; Cl17 -2.03 1.83 2.32; Cl18 1.11 2.26 2.44; Ta(s) -0.62 0.44 -1.24; Al(s) 0.72 -1.81 0.15; Al(s) -2.02 -1.66 0.06; Al(s) 0.76 2.54 0.10; Al(s) 3.46 -1.66 0.07; Al(s) -2.01 2.50 0.14"}}, "run_times": ["a search for a fragment's poses with the learned potential PET-MAD (102 atoms): 686 s on 16 vCPUs (AMD EPYC).", "a search for a step's saddles with the learned potential PET-MAD (102 atoms): 2,539 s on 16 vCPUs (Intel Xeon).", "rev-vdW-DF2 search for a saddle and its ends in our DFT code, with the learned potential PET-MAD choosing the steps, 2 runs (102 atoms): 618 to 1,296 s each on 16 vCPUs (AMD EPYC).", "rev-vdW-DF2 relaxation of a slab in our DFT code (84 atoms): 35 s on 16 vCPUs (AMD EPYC).", "rev-vdW-DF2 single point on a slab in our DFT code, with a search for lower electronic states, 3 runs (84 to 102 atoms): 17 to 489 s each on 16 vCPUs (AMD EPYC, Intel Xeon).", "r²SCAN+rVV10 single point on a slab in our DFT code, with a search for lower electronic states, 2 runs (84 to 102 atoms): 101 to 198 s each on 16 vCPUs (AMD EPYC).", "optB88-vdW single point on a slab in our DFT code, with a search for lower electronic states, 2 runs (84 to 102 atoms): 38 to 91 s each on 16 vCPUs (AMD EPYC, Intel Xeon).", "RPBE single point on a slab in our DFT code, with a search for lower electronic states, 2 runs (84 to 102 atoms): 43 to 44 s each on 16 vCPUs (AMD EPYC).", "searches for saddles and their ends with a learned potential, and not DFT (102 atoms): 34 s on one shared H100.", "rev-vdW-DF2 force constants of an adsorbate by finite differences in our DFT code, 3 runs (102 atoms): 823 to 2,419 s each on 16 vCPUs (Intel Xeon)."]}